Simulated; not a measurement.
{"formula": "Ti2AlC", "space_group": "P6_3/mmc", "property": "relaxed structure and ground state", "method": {"name": "LDA", "program": "dft", "in_general": "The crystal is relaxed with density functional theory in a plane-wave PAW code, using LDA, the local density approximation, with spin. DFT starts from a learned potential's guess (PET-MAD or PET-OMat) where that lies near the starting structure, and from the starting structure too where the guess goes far. A few collinear magnetic orders are tried wherever a moment survives, and the relaxation keeps the starting symmetry unless such an order lowers it. All this is at 0 K, for perfectly ordered crystals, without zero-point energy, spin–orbit coupling, a Hubbard U or long-range dispersion forces.", "caveats": ["Its PAW files were made for PBE, and in tests two programs' LDA formation energies typically differed by 0.01 eV per atom, and by 0.02 in oxides."]}, "structure": {"cell": {"a": 3.015, "c": 13.511}, "sites": [["Ti", "4f", "1/3", "2/3", 0.5835], ["Al", "2c", "1/3", "2/3", 0.25], ["C", "2a", 0, 0, 0]], "relaxed_in": "LDA", "starting_structure": "a calculated one from the Materials Project", "before_relaxation": {"space_group": "P6_3/mmc", "cell": {"a": 3.057, "c": 13.686}, "sites": [["Ti", "4f", "1/3", "2/3", 0.584], ["Al", "2c", "1/3", "2/3", 0.25], ["C", "2a", 0, 0, 0]]}}, "values": {"volume_Å3_per_atom": 13.29, "density_g_per_cm3": 4.21, "formation_energy_eV_per_atom": -0.763, "band_gap_eV": 0.0, "magnetic_order": "none"}, "notes_on_the_results": {"notes": ["Relaxed Ti₂AlC: space group P6_3/mmc, 8 atoms in the primitive cell, 13.29 Å³ per atom, 4.21 g/cm³", "Neighbours: Ti has 3 C at 2.07 Å, 3 Al at 2.84 Å and 9 Ti (3 at 2.85 and 6 at 3.01 Å). Al has 6 Ti at 2.84 Å and 6 Al at 3.01 Å [anticuboctahedron]. C has 6 Ti at 2.07 Å [CTi₆ octahedron, angles 87 to 93°].", "Formation energy: −0.763 eV per atom, from ω-Ti (space group P6/mmm; LDA puts this form 24 meV per atom lower than hcp Ti), fcc Al (space group Fm-3m) and graphite (space group P6_3/mmc).", "Magnetism: no moments. No lower state came from starting with parallel spins.", "Band gap (LDA): none, so it is a metal. The density of states at the Fermi level, averaged over about 0.1 eV, is 0.32 per eV per atom."]}, "run_times": {"this_calculation": ["LDA single point, 5 runs (8 atoms): from 3 s (432 k-points, light settings) to 9 s (432 k-points, spin-polarised, light settings) on 4 vCPUs, summing to 26 s.", "LDA relaxation (8 atoms, 432 k-points, 4 steps): 12 s on 4 vCPUs (Intel Xeon).", "LDA single point with band energies (8 atoms, 507 k-points, bands at 174 k-points): 9 s on 4 vCPUs (Intel Xeon).", "Together these used 3.1 vCPU-minutes."]}}